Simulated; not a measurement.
{"formula": "Rb2CdP2O7", "space_group": "P2_1/c", "property": "dielectric response", "method": {"name": "r²SCAN perturbation theory, at 0 K", "program": "dft", "known_error": "In our tests against measurements, in r²SCAN, electronic permittivities of main-group and closed-shell compounds were typically 4% too high (65 crystals), and static ones under 20 were 4% off (85, mostly measured at room temperature)."}, "notes": ["The indices and the reflectance, at normal incidence, hold well below the gap and above the vibrations, and the polarisability is by Clausius and Mossotti's relation. A single permittivity is a mean over directions, and the single index and the reflectance follow from the mean electronic permittivity. The principal indices are listed lowest first, and the birefringence is their spread.", "Tensors have x along a and y in the plane of a and b, and a Born tensor is that of the atom at its site's listed position, with a row for each direction of the field. An element's sites are numbered in the structure's order.", "The listed frequencies are harmonic, at Γ and transverse, with each degenerate set given once. Stability away from Γ wasn't calculated.", "The remaining notes are on the crystal's structure and ground state.", "The gap in r²SCAN is typically 20 to 30% too narrow, by our tests."], "structure": {"cell": {"a": 5.391, "b": 9.946, "c": 15.614, "beta": 92.59}, "sites": [["Rb", "4e", 0.2152, 0.1553, 0.0749], ["Rb", "4e", 0.2373, 0.0204, 0.389], ["Cd", "4e", 0.2397, 0.1142, 0.8126], ["P", "4e", 0.2607, 0.7249, 0.2733], ["P", "4e", 0.2549, 0.7451, 0.5873], ["O", "4e", 0.016, 0.7037, 0.7876], ["O", "4e", 0.0893, 0.6232, 0.6001], ["O", "4e", 0.162, 0.659, 0.0189], ["O", "4e", 0.2439, 0.6646, 0.1764], ["O", "4e", 0.294, 0.6017, 0.3303], ["O", "4e", 0.4798, 0.6795, 0.782], ["O", "4e", 0.4712, 0.2082, 0.9188]], "relaxed_in": "r²SCAN", "starting_structure": "a calculated one from the Materials Project"}, "values": {"static_permittivity": 5.86, "electronic_permittivity": 2.38, "ionic_permittivity": 3.48, "refractive_index": 1.54, "principal_refractive_indices": [1.529, 1.538, 1.56], "birefringence": 0.031, "reflectance_below_the_gap": 0.046, "electronic_polarisability_Å3_per_formula_unit": 15.7, "static_permittivity_tensor": [[6.27, 0, 0.17], [0, 5.29, 0], [0.17, 0, 6.01]], "electronic_permittivity_tensor": [[2.43, 0, 0], [0, 2.37, 0], [0, 0, 2.34]], "born_charges_e": [{"site": "Rb1", "mean": 1.24, "tensor": [[1.23, -0.02, -0.01], [-0.01, 1.11, -0.06], [0.01, -0.04, 1.39]]}, {"site": "Rb2", "mean": 1.24, "tensor": [[1.13, 0, -0.05], [0, 1.4, 0.06], [-0.08, -0.02, 1.18]]}, {"site": "Cd", "mean": 2.26, "tensor": [[2.62, 0.07, 0.02], [-0.05, 2.24, -0.14], [-0.07, 0.08, 1.92]]}, {"site": "P1", "mean": 3.24, "tensor": [[3.34, 0.05, -0.07], [-0.16, 3.28, -0.66], [0.04, -0.16, 3.08]]}, {"site": "P2", "mean": 3.15, "tensor": [[3.51, 0.24, -0.03], [-0.08, 2.74, -0.1], [0.23, -0.16, 3.19]]}, {"site": "O1", "mean": -1.59, "tensor": [[-2.16, -0.49, -0.08], [-0.53, -1.36, -0.12], [-0.03, -0.06, -1.26]]}, {"site": "O2", "mean": -1.56, "tensor": [[-1.78, -0.61, 0.26], [-0.45, -1.64, 0.09], [0.18, 0.09, -1.25]]}, {"site": "O3", "mean": -1.51, "tensor": [[-1.29, -0.14, -0.16], [-0.16, -1.46, -0.42], [-0.25, -0.63, -1.78]]}, {"site": "O4", "mean": -1.64, "tensor": [[-1.02, -0.04, 0.1], [-0.04, -1.23, 0.3], [0.02, 0.15, -2.68]]}, {"site": "O5", "mean": -1.65, "tensor": [[-1.15, 0.03, -0.04], [0.05, -2.47, 0.61], [-0.08, 0.62, -1.33]]}, {"site": "O6", "mean": -1.57, "tensor": [[-2.02, 0.62, 0.16], [0.54, -1.51, -0.1], [0.09, 0, -1.19]]}, {"site": "O7", "mean": -1.59, "tensor": [[-2.4, -0.29, -0.09], [-0.33, -1.1, -0.06], [-0.08, -0.11, -1.27]]}], "infrared_active_frequencies_cm-1": [40, 46, 55, 55, 59, 61, 69, 71, 74, 78, 82, 83, 86, 103, 106, 107, 116, 119, 125, 125, 130, 137, 138, 150, 156, 169, 175, 201, 210, 227, 234, 263, 275, 318, 320, 340, 343, 345, 347, 432, 434, 475, 480, 503, 504, 513, 515, 545, 551, 552, 567, 606, 609, 722, 727, 864, 872, 979, 980, 1028, 1031, 1067, 1067, 1087, 1087, 1109, 1140, 1182, 1183], "permittivity_that_each_adds": [0.13, 0.0, 0.03, 0.11, 0.0, 0.0, 0.0, 0.0, 0.14, 0.21, 0.04, 0.21, 0.0, 0.0, 0.33, 0.14, 0.04, 0.24, 0.04, 0.13, 0.05, 0.28, 0.03, 0.0, 0.01, 0.2, 0.1, 0.2, 0.01, 0.14, 0.0, 0.08, 0.0, 0.0, 0.01, 0.02, 0.01, 0.0, 0.0, 0.0, 0.0, 0.01, 0.0, 0.01, 0.0, 0.0, 0.0, 0.12, 0.0, 0.06, 0.0, 0.0, 0.0, 0.02, 0.0, 0.08, 0.0, 0.0, 0.0, 0.0, 0.0, 0.01, 0.0, 0.11, 0.01, 0.05, 0.02, 0.02, 0.01], "other_optical_frequencies_cm-1": [32, 37, 37, 47, 52, 57, 66, 68, 71, 72, 74, 75, 77, 79, 81, 93, 97, 99, 109, 111, 114, 127, 128, 135, 136, 140, 149, 156, 167, 177, 203, 211, 232, 234, 265, 275, 318, 319, 338, 341, 344, 345, 433, 433, 475, 481, 502, 504, 514, 517, 546, 551, 552, 585, 607, 610, 723, 724, 861, 906, 978, 980, 1031, 1031, 1067, 1067, 1087, 1087, 1110, 1146, 1182, 1202], "highest_polar_longitudinal_frequency_cm-1": 1212}, "ground_state": {"method": "r²SCAN", "program": "dft", "energy_above_hull_meV_per_atom": 0, "magnetic_order": "none"}, "notes_on_the_results": {"notes": ["Of the 3.48 that the ions add to the mean permittivity, 0.33 comes from the vibration at 106 cm⁻¹ (kinetic energy 50% Rb, 28% O and 18% Cd) and 0.28 from that at 137 cm⁻¹ (52% O, 24% Cd and 15% Rb). The lowest vibration that adds 0.1 or more is at 40 cm⁻¹ (56% Rb and 25% O), and adds 0.13. The polar vibrations' mean frequency, weighted by what each adds and taken over inverse squares, is 101 cm⁻¹.", "The lowest optical vibration's kinetic energy is 36% Cd, 26% O, 25% Rb and 13% P, and the highest one's 55% O and 45% P.", "The structure's symmetry forbids piezoelectricity."]}, "run_times": {"this_property": ["r²SCAN DFPT Γ-point phonons, permittivity and Born charges with their ground state (48 atoms, 16 k-points, further k-points of its own for the field's response): 7.5 min on 16 vCPUs (Intel Xeon)."]}}